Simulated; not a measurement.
{"property": "XPS core-level shifts at a defect", "host": "4H-SiC", "formula": "SiC", "space_group": "P6_3mc", "defect": "Be on a site of Si next to an interstitial F", "symbol": "Be_Si–F_i(-1)", "charge": -1, "series": ["Core-level shifts of Be in 4H-SiC", "Core-level shifts of F in 4H-SiC", "Core-level shifts of the host's atoms around a guest on a site of Si next to an interstitial F in 4H-SiC"], "method": "Every value is calculated by DFT, and not measured, in the plane-wave PAW program VASP 6.6.1. The cell has 160 sites, on a lattice from r²SCAN in our DFT code, with one mean-value k-point, a cutoff of 410 eV and the PAW files Be_GW, C, F and Si_GW. The start is the lowest state of this charge in an earlier search of many sites, shapes and spins, in r²SCAN and HSE06. Its relaxation is in the meta-GGA r²SCAN, as a closed shell. That state's bonds, charges and core levels are used to choose at most three atoms, within 5.5 Å of the defect. On that structure, r²SCAN, the screened hybrid HSE06 and the GGA PBEsol give each one's binding energy as the difference of two total energies (ΔSCF), without and with a whole core hole. Its electron leaves the cell, the valence electrons relax, and the atoms and the other core electrons are held. The hole has no spin, and there is no spin–orbit coupling. Such an energy holds a constant of the PAW file, so only its shift is given, from a reference in the same supercell. Our own code aligns each cell with the perfect one by its far atoms' core levels, and takes out the potential of a charged defect's images, as Kumagai and Oba's point charges (Phys. Rev. B 89, 195205) in the crystal's calculated static permittivity. Bader charges are from critic2, with the smooth valence density summed in the whole density's basins, so they can differ from all-electron ones. The warm-ups start from neutral atoms' density, which in a charged cell draws a harmless warning from VASP's mixer (BRMIX).", "definitions": "A positive shift is to a higher binding energy. It's that between two peaks of one sample, with one Fermi level, in the limit of few defects. A defect that moves the Fermi level also moves all the peaks together, which isn't counted. A charged defect's own potential is counted, with no screening by free carriers or by a nearby defect of the other sign. The initial-state part is from the Kohn–Sham core level in the ground state, and the screening part is the rest, which is negative where the electrons screen the hole better than at the reference. The final state is the one that an SCF with a closed shell reached, and there are no satellites, widths or intensities. Few atoms lie beside a dilute defect, so a shift doesn't show that its peak could be seen. A small v is a vacancy.", "lab_check": "This method missed its lab check, whose mark was a mean miss of 25%. On 36 shifts of a host's atom with one or two known bonds changed, r²SCAN's mean miss was 0.63 eV, or 56% of the measured shifts' mean size (59% in HSE06 and 52% in PBEsol). Of the 34 that were measured at 0.3 eV or more, it gave 33 the right sign and 1 almost no shift, but it gave the smaller shift of Si–H in silicon the wrong sign. All are lines of O, C, Si, Ge or As, so no metal's line was checked, and none was measured at a lone defect in a bulk crystal. They are of the same bond at a surface, at an interface or in a film, where its strain, screening and charge differ. Our shift was too large in 13 of the 14 where our defect was charged (mostly O–H), and too small in 15 of the 22 where it was neutral. On 6 shifts between two forms of a guest, mostly in heavily doped or implanted samples, r²SCAN's mean miss was 2.55 eV (89%), with every sign right. Most of that miss is from two shifts in SiO₂ between forms of opposite charge, which it made about 2.5 times too large.", "known_error": "In our tests in r²SCAN, a cell about twice as large moved 35 shifts at 16 charged defects by a mean 0.02 eV (1.5% of their mean size) and at most 0.08, and 12 shifts at 6 neutral ones by a mean 0.04 eV (6%) and at most 0.15, at a deep defect in silicon. A cutoff of 600 eV with harder PAW files for the light elements moved 20 shifts by a mean 0.01 eV (0.7%). Like atoms' core levels in the perfect cells differ by up to 0.04 eV, and mostly by under 0.01, so a shift of under 0.1 eV means little. Searching 61 defects again, with three times the random moves, found a lower state at 7 of their 183 stable charges (4%).", "notes": ["For Be 1s, r²SCAN's initial-state shifts are rough, and so are its screening parts. The whole shifts aren't affected."], "lines": [{"line": "Be 1s", "atom": "Be1", "which": "the defect's own Be", "neighbours_in_r²SCAN": "1 F at 1.54 Å and 3 C at 1.80 to 1.87 Å", "Bader_charge_in_r²SCAN_e": 1.65, "against": "the line of Be_Si(-2) in the same crystal", "shift_eV": {"r²SCAN": 1.08, "HSE06": 1.06, "PBEsol": 1.04}, "agreement_between_methods": "The three methods agree on the sign. They span 0.04 eV, or 4% of their mean size.", "alignment_and_images_included_in_r²SCAN_eV": 0.38, "reference_sites_in_r²SCAN": [{"neighbours": "4 C at 1.90 to 1.91 Å", "Bader_charge_e": 1.64}]}, {"line": "F 1s", "atom": "F2", "which": "the defect's own F", "neighbours_in_r²SCAN": "1 C at 1.46 Å and 1 Be at 1.54 Å", "Bader_charge_in_r²SCAN_e": -0.78, "against": "the line of F_C(+1) in the same crystal", "shift_eV": {"r²SCAN": -1.27, "HSE06": -1.23, "PBEsol": -1.09}, "agreement_between_methods": "The three methods agree on the sign. They span 0.18 eV, or 15% of their mean size.", "parts_in_r²SCAN_eV": {"initial_state": -1.32, "screening": 0.05}, "alignment_and_images_included_in_r²SCAN_eV": -0.7, "reference_sites_in_r²SCAN": [{"neighbours": "2 Si at 1.79 to 1.80 Å", "Bader_charge_e": -0.99}]}, {"line": "C 1s", "atom": "C3", "which": "the C whose bonds the defect changes most, or one of several such, which is on or near a site of its own, 1.5 Å from the nearest part of the defect", "neighbours_in_r²SCAN": "1 F at 1.46 Å and 3 Si at 1.86 to 1.88 Å", "Bader_charge_in_r²SCAN_e": -1.51, "against": "the line of C on the same kind of site in the perfect crystal", "shift_eV": {"r²SCAN": 1.63, "HSE06": 1.73, "PBEsol": 1.51}, "shift_from_the_mean_line_of_all_its_sites_eV": {"r²SCAN": 1.6, "HSE06": 1.7, "PBEsol": 1.48}, "agreement_between_methods": "The three methods agree on the sign. They span 0.22 eV, or 14% of their mean size.", "parts_in_r²SCAN_eV": {"initial_state": 1.39, "screening": 0.24}, "alignment_and_images_included_in_r²SCAN_eV": -0.36, "reference_sites_in_r²SCAN": [{"is_this_atom's": true, "share": 0.5, "neighbours": "4 Si at 1.88 to 1.90 Å", "Bader_charge_e": -2.73, "shift_from_the_mean_eV": -0.03}, {"share": 0.5, "neighbours": "4 Si at 1.89 Å", "Bader_charge_e": -2.73, "shift_from_the_mean_eV": 0.03}]}], "structure_in_r²SCAN": {"shape": "One Be lies 0.53 Å from a 4-fold site of Si, with 1 F at 1.54 Å and 3 C at 1.80 to 1.87 Å. One F lies between the sites, with 1 C at 1.46 Å and 1 Be at 1.54 Å. Those two atoms are 1.54 Å apart. The site of Si that holds Be is of kind 2 of 2, which has 4 C at 1.89 to 1.90 Å in the perfect crystal.", "largest_force_eV_per_Å": 0.03, "triplet_above_the_closed_shell_at_this_structure_and_k_point_eV": 2.78, "nearest_and_most_shifted_atoms": {"columns": "atom, x, y and z (Å from the defect's middle), Bader charge (e), and initial-state shift (eV; Be 1s, C 1s, F 1s and Si 2p) from its own site in the perfect crystal, or for one of the defect's own atoms from its reference", "rows": ["Be1 -0.097 0.168 -0.745 +1.65 +0.75", "F2 0.098 -0.168 0.745 -0.78 -1.32", "C3 -0.086 0.168 2.151 -1.51 +1.39", "C4 -1.652 1.065 -0.906 -2.77 -1.32", "C5 1.480 1.082 -0.941 -2.75 -1.46", "C6 -0.100 -1.688 -0.991 -2.73 -1.60", "Si7 -0.098 -1.686 2.472 +2.75 -0.29", "Si8 1.508 1.098 2.434 +2.75 -0.35", "Si9 -1.643 1.052 -2.746 +2.74 -0.59", "Si10 1.464 1.059 -2.760 +2.75 -0.67", "Si11 -1.690 1.088 2.386 +2.75 -0.32", "Si12 -0.093 -1.648 -2.787 +2.76 -0.79", "Si13 1.393 -2.476 -0.251 +2.72 -0.56", "C14 1.417 -2.486 1.688 -2.71 -0.20", "Si15 2.932 0.187 -0.242 +2.72 -0.52", "Si16 -1.586 -2.473 -0.253 +2.72 -0.57"]}, "references": {"Be_Si(-2)": "One Be lies on a 4-fold site of Si, with 4 C at 1.90 to 1.91 Å. The site of Si that holds Be is of kind 2 of 2, which has 4 C at 1.89 to 1.90 Å in the perfect crystal.", "F_C(+1)": "One F lies 0.86 Å from a 4-fold site of C, with 2 Si at 1.79 to 1.80 Å. The site of C that holds F is of kind 2 of 2, which has 4 Si at 1.89 Å in the perfect crystal."}, "primitive_cell_Å": ["3.0779 0.0000 0.0000", "-1.5390 2.6655 0.0000", "0.0000 0.0000 10.0772"], "supercell_matrix": [[0, 4, 0], [2, -1, -1], [-5, -2, 0]], "nearest_image_Å": 12.3}, "run_times": ["r²SCAN relaxation in VASP, with core levels and a triplet's single point, 3 runs (160 to 161 atoms): 433 to 1,051 s each on 16 vCPUs (AMD EPYC).", "r²SCAN relaxation of the perfect cell in VASP, with core levels and Bader charges (160 atoms): 369 s on 16 vCPUs (AMD EPYC).", "r²SCAN single point in VASP, and its Bader charges in critic2, 4 runs (160 to 161 atoms): 179 to 228 s each on 16 vCPUs (AMD EPYC, Intel Xeon).", "r²SCAN single points without a core hole and with each, in VASP, from a semilocal warm-up, 4 runs (160 to 161 atoms): 388 to 752 s each on 16 vCPUs (AMD EPYC).", "HSE06 single point without a core hole, in VASP, from a semilocal warm-up, 4 runs (160 to 161 atoms): 336 to 651 s each on 16 vCPUs (AMD EPYC, Intel Xeon).", "HSE06 single point with a core hole, in VASP, from a semilocal warm-up, 7 runs (160 to 161 atoms): 361 to 848 s each on 16 vCPUs (AMD EPYC).", "PBEsol single points without a core hole and with each, in VASP, from a semilocal warm-up, 4 runs (160 to 161 atoms): 192 to 345 s each on 16 vCPUs (AMD EPYC, Intel Xeon).", "PBEsol single point without a core hole, in VASP, from a semilocal warm-up (160 atoms): 72 s on 16 vCPUs (AMD EPYC)."]}